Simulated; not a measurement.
{"formula": "BSeF", "space_group": "R3m", "property": "a calculation that gave no result", "of": {"calculation": "a switching path"}, "method": {"name": "a switching path, for the crystal as relaxed in r²SCAN+rVV10", "program": "The DFT code for the ground state"}, "notes": ["The remaining notes are on the crystal's structure and ground state.", "The gap in r²SCAN+rVV10 is typically 20 to 30% too narrow, by our tests."], "structure": {"cell": {"a": 3.276, "c": 15.352}, "sites": [["B", "3a", 0, 0, 0], ["Se", "3a", 0, 0, 0.3932], ["F", "3a", 0, 0, 0.9127]], "relaxed_in": "r²SCAN+rVV10", "starting_structure": "a calculated one from the Alexandria database"}, "ground_state": {"method": "r²SCAN+rVV10", "program": "dft", "energy_above_hull_meV_per_atom": 30, "magnetic_order": "none"}, "notes_on_the_results": {"notes": ["The polarisation would be the change from a reference, a non-polar structure halfway to the reversed crystal, and each one that DFT was given couldn't be relaxed, or changed too far as it relaxed. The search found only far references, which take a large shear, or a shift of over 1.2 Å for some atom or 0.56 Å as a root mean square. A real crystal may well not switch by so long a route."]}, "run_times": {"this_calculation": ["r²SCAN+rVV10 relaxation (3 atoms, 192 k-points, 24 steps): 23 s on 4 vCPUs (Intel Xeon).", "r²SCAN+rVV10 relaxation, 2 runs (3 atoms, 6 steps): 6 s (1,008 k-points) and 16 s (5,488 k-points) on 16 vCPUs (Intel Xeon).", "Together these used 7.4 vCPU-minutes."]}}